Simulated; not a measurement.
{"formula": "Ti2GaN", "space_group": "P6_3/mmc", "property": "relaxed structure and ground state", "method": {"name": "r²SCANh", "program": "dft", "in_general": "The crystal is relaxed with density functional theory in a plane-wave PAW code, using r²SCANh, a hybrid of r²SCAN with a tenth of exact exchange, with spin. DFT starts from a learned potential's guess (PET-MAD or PET-OMat) where that lies near the starting structure, and from the starting structure too where the guess goes far. A few collinear magnetic orders are tried wherever a moment survives, and the relaxation keeps the starting symmetry unless such an order lowers it. All this is at 0 K, for perfectly ordered crystals, without zero-point energy, spin–orbit coupling, a Hubbard U or long-range dispersion forces. Here r²SCAN relaxes each crystal first and searches its magnetic orders. r²SCANh then relaxes it again on a coarser k-mesh, and its energy is corrected to the usual mesh by the change that r²SCAN shows between the two. That leaves an error of about 2 meV per atom in an insulator, and up to 20 in a metal. Where both functionals give a crystal no moments and a gap of over 0.15 eV, and r²SCAN shows that the coarser mesh displaces its structure, that is corrected in the same way."}, "notes": ["r²SCANh began from r²SCAN's result, and ran on a coarser k-mesh. Its energy is corrected to the usual mesh by the change that r²SCAN shows between the two, which in a metal leaves it uncertain by 5 to 20 meV per atom."], "values": {"volume_Å3_per_atom": 12.79, "density_g_per_cm3": 5.82, "band_gap_eV": 0.0, "magnetic_order": "none"}, "structure": {"cell": {"a": 2.985, "c": 13.261}, "sites": [["Ti", "4f", "1/3", "2/3", 0.5867], ["Ga", "2c", "1/3", "2/3", 0.25], ["N", "2a", 0, 0, 0]], "relaxed_in": "r²SCANh", "starting_structure": "a calculated one from the Materials Project", "before_relaxation": {"space_group": "P6_3/mmc", "cell": {"a": 3.001, "c": 13.27}, "sites": [["Ti", "4f", "1/3", "2/3", 0.5872], ["Ga", "2c", "1/3", "2/3", 0.25], ["N", "2a", 0, 0, 0]]}}, "notes_on_the_results": {"notes": ["Relaxed Ti₂GaN: space group P6_3/mmc, 8 atoms in the primitive cell, 12.79 Å³ per atom, 5.82 g/cm³", "Neighbours: Ti has 3 N at 2.07 Å, 3 Ga at 2.77 Å and 9 Ti (3 at 2.87 and 6 at 2.98 Å). Ga has 6 Ti at 2.77 Å and 6 Ga at 2.98 Å [anticuboctahedron]. N has 6 Ti at 2.07 Å [NTi₆ octahedron].", "Formation energy: −1.351 eV per atom, from hcp Ti (space group P6_3/mmc), α-Ga (space group Cmce) and N₂ molecules.", "Magnetism: no moments. No lower state with moments came from a search in r²SCAN, or from a start with high spins in r²SCANh.", "r²SCAN had relaxed the crystal to 12.89 Å³ per atom.", "Band gap (r²SCANh): none, so it is a metal."]}, "run_times": {"this_calculation": ["r²SCAN single point, 7 runs (8 atoms): from 3 s (162 k-points) to 12 s (1,156 k-points) on 4 vCPUs (AMD EPYC), summing to 50 s.", "r²SCAN relaxation (8 atoms, 432 k-points, 6 steps): 6 s on 4 vCPUs (AMD EPYC).", "r²SCAN relaxation (8 atoms, 1,156 k-points, 4 steps): 7 s on 16 vCPUs (AMD EPYC).", "r²SCANh single point, 3 runs (8 atoms, 162 k-points): from 20 s to 71 s (spin-polarised) on 16 vCPUs, summing to 2.3 min.", "PBEsol+U single point (8 atoms, 50 k-points, spin-polarised): 3 s on 4 vCPUs (AMD EPYC).", "PBEsol+U search for the lowest filling of the orbitals (8 atoms, 50 k-points, spin-polarised, light settings): 12 s on 4 vCPUs (AMD EPYC).", "PBEsol+U single point (8 atoms, 50 k-points, spin-polarised): 4 s on 4 vCPUs (AMD EPYC).", "r²SCANh single point, with its SCF unconverged, 2 runs (8 atoms, 162 k-points, spin-polarised): 31 to 46 s each on 16 vCPUs (AMD EPYC).", "r²SCANh relaxation (8 atoms, 162 k-points, 5 steps): 2.5 min on 16 vCPUs (Intel Xeon).", "Together these used 1.7 vCPU-hours."]}}